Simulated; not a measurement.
{"formula": "LiMgVO4", "space_group": "Cmcm", "property": "the electronic and static permittivities, Born charges and optical vibrations at Γ", "method": {"name": "the dielectric response, starting from the crystal as relaxed in r²SCAN+D4", "program": "our DFT code", "run_in": "r²SCAN+D4", "as_run": ["Our DFT code calculated the response to a field by perturbation theory in r²SCAN, and the vibrations at Γ from displacements in r²SCAN+D4, for the relaxed crystal."], "by_quantity": ["birefringence: r²SCAN, of the electrons alone, at long wavelengths; in size", "electronic permittivity: r²SCAN", "refractive index: r²SCAN, of the electrons alone, at long wavelengths"], "in_general": "Perturbation theory gives the electronic permittivity and, except in most magnets, the Born charges. Where it can't take the ground state's functional, another stands in. Harmonic vibrations give the ions' part. Against measurements, r²SCAN's electronic permittivity was typically 5% off (HSE06's 2%), at worst 31% high or 66% low, and the top frequency 3%. Across 120 crystals, r²SCAN's static permittivity was typically 4% off below 20, and 21% above. Our DFT code gives the electrons' response and force constants. A repeat uses VASP. Our own scripts take slopes where runs give only forces or Berry phases, impose symmetry and sum rules, find the modes, and apply Gonze and Lee's formulas."}, "notes": ["Our DFT code calculated the response to a field by perturbation theory in r²SCAN, and the vibrations at Γ from displacements in r²SCAN+D4, for the relaxed crystal."], "structure": {"cell": {"a": 5.608, "b": 8.546, "c": 6.195}, "sites": [["Li", "4c", 0, 0.3376, 0.25], ["Mg", "4a", 0, 0, 0], ["V", "4c", 0, 0.6454, 0.25], ["O", "8f", 0, 0.241, 0.5291], ["O", "8g", 0.2448, 0.5193, 0.25]], "relaxed_in": "r²SCAN+D4", "starting_structure": "a measured one from the Crystallography Open Database"}, "values": {"electronic_permittivity": "3.42 (in r²SCAN)", "static_permittivity": 8.8, "refractive_index": "1.85 (in r²SCAN)", "birefringence": "0.021 (in r²SCAN)", "lowest_optical_vibration_at_Γ_in_cm⁻¹": 116, "highest_vibration_at_Γ_without_the_longitudinal_shift_in_cm⁻¹": 923, "highest_vibration_at_Γ_with_the_longitudinal_shift_in_cm⁻¹": 989}, "notes_on_the_results": {"notes": ["Electronic permittivity ε∞, with the ions held: 3.39 along a, 3.47 along b and 3.40 along c, with a mean of 3.42. Well below the gap and above the vibrations, the mean gives a refractive index of 1.850, and the birefringence is 0.021.", "Born charges in e, as means over directions: Li +1.08 (principal values +0.86, +1.09 and +1.30), Mg +2.48 (principal values +2.07, +2.55 and +2.83), V +3.35, O1 −1.66 (principal values −2.94, −1.09 and −0.94), O2 −1.80 (principal values −3.07, −1.19 and −1.15).", "Static permittivity, with the ions free and the cell held: 11.4 along a, 8.08 along b and 6.96 along c, with a mean of 8.81. Of the 5.39 that the ions add to the mean, 1.31 comes from the vibration at 193 cm⁻¹ (kinetic energy 56% O and 37% Li), 0.86 from that at 331 cm⁻¹ (64% Mg and 26% O) and 0.80 from that at 324 cm⁻¹ (64% Mg, 23% O and 13% V). The polar vibrations' mean frequency, weighted by what each adds and taken over inverse squares, is 289 cm⁻¹.", "Optical vibrations at Γ, without the longitudinal shift, run from 116 to 923 cm⁻¹, and number 39. The lowest one's kinetic energy is 45% O, 44% V and 11% Li, and the highest one's 85% O and 14% V. With the field that a long polar wave brings, the highest frequency in any direction is 989 cm⁻¹, and that vibration's kinetic energy is 74% O and 24% V."]}, "run_times": {"this_calculation": ["Our DFT code, r²SCAN+D4 finite-difference Γ-point phonons with their ground state (14 atoms, 60 k-points): 29 s on 16 vCPUs (AMD EPYC).", "Our DFT code, r²SCAN DFPT permittivity and Born charges with their ground state (14 atoms, 60 k-points, further k-points of its own for the field's response): 5 s on 16 vCPUs (AMD EPYC).", "Together these used 9.1 vCPU-minutes."]}}